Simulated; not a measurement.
{"formula": "CsK2Sb", "space_group": "Fm-3m", "property": "point defect", "of": {"defect": "K on Cs's site"}, "method": {"name": "r²SCAN+rVV10 supercell at one k-point, searched from several starting structures in PBEsol, corrected for its size, and set against HSE06's band edges", "program": "VASP 6.6.1, with our DFT code for the band edges and the permittivity, and pydefect 0.10.1 for the correction"}, "notes": ["Charges from +2 to −2 were calculated, in a supercell of 48 atoms whose images lie 12.1 Å apart. There, at one mean-value k-point, away from Γ, VASP relaxed 17 defect structures with PBEsol, and then, with r²SCAN+rVV10, the best at each charge that the defect held. A relaxation stops, often at its first step in the second functional, once it is predicted to gain under 4 meV more in the first or 8 meV in the second, and that gain is counted. One that runs out of steps may have up to 50 meV left. The size correction (after Kumagai and Oba) uses a static permittivity of 13.3.", "An electron that might trap itself beside it wasn't sought. Only the nearest neighbours are listed, so longer bonds may be left out.", "The remaining notes are on the crystal's structure and ground state.", "The gap in r²SCAN+rVV10 is typically 20 to 30% too narrow, by our tests.", "With spin–orbit coupling a gap in r²SCAN+rVV10 is usually too narrow, so it needn't be nearer the real one than the gap without."], "caution": "Some of these results are doubtful; see the notes after them.", "values": {"host_band_gap_eV": 1.77, "stable_charges": [0], "transition_levels": [], "formation_energy_with_fermi_level_at_valence_band_top_eV": {"0": 0.01}, "formation_energy_with_fermi_level_in_mid_gap_eV": 0.01, "growth_for_these_energies": {"favours_the_defect": "most", "chemical_potentials_from_elements_at_0_K_eV": {"K": 0.0, "Cs": -0.18}, "in_equilibrium_with": ["solid K₃Sb from the Materials Project"]}, "opposite_growth": {"chemical_potentials_from_elements_at_0_K_eV": {"K": -0.05, "Cs": 0.0}, "in_equilibrium_with": ["solid Cs₃Sb from the Materials Project"], "adds_to_formation_energy_eV": 0.22}}, "structure": {"cell": {"a": 8.547}, "sites": [["Cs", "4a", 0, 0, 0], ["K", "8c", 0.25, 0.25, 0.25], ["Sb", "4b", 0.5, 0.5, 0.5]], "relaxed_in": "r²SCAN+rVV10", "starting_structure": "a calculated one from the Materials Project"}, "ground_state": {"method": "r²SCAN+rVV10", "program": "our DFT code", "energy_above_hull_meV_per_atom": 0, "magnetic_order": "none"}, "notes_on_the_results": {"notes": ["Aligned by the mean electrostatic potential, HSE06's valence-band top lies 0.20 eV below r²SCAN+rVV10's, and its conduction-band bottom 0.12 eV below r²SCAN+rVV10's, whose gap is 1.69 eV with the supercell's settings. These values leave out spin–orbit coupling, which narrows the ground state's gap by 0.15 eV. Unless it is said below, a deep level stays put while those edges move, so its depth changes by that edge's shift.", "The defect is neutral at every Fermi level, with no level in the gap.", "At a charge of 0, it has 8 K at 3.65 to 3.68 Å and 6 Sb at 4.26 Å, where Cs had 8 K at 3.70 Å and 6 Sb at 4.27 Å.", "These numbers aren't settled, and are only for information. With the Fermi level at the valence-band top, the formation energy came out at 2.02 eV at a charge of +2."], "on_the_method": {"known_error": "This sort of defect wasn't checked systematically, but donors' levels deeper than 0.1 eV were 0.4 eV from measured ones on average, and anion vacancies' 0.6 eV; formation energies were 0.5 eV off for Schottky and Frenkel pairs, nearly all in halides, and a like calculation of neutral oxygen vacancies was 0.8 eV off."}}, "run_times": {"this_property": ["Our DFT code, r²SCAN single point, 2 runs (4 atoms): 3 s (4×4×4 k-mesh) and 3 s (6×6×6 k-mesh) on 4 vCPUs (AMD EPYC).", "Our DFT code, r²SCAN single point with band energies, 2 runs (4 atoms, 4×4×4 k-mesh): 3 s (bands at 11 k-points) and 4 s (bands at 32 k-points) on 4 vCPUs (AMD EPYC).", "Our DFT code, HSE06 single point with band energies (4 atoms, 4×4×4 k-mesh, bands at 1 k-point): 14 s on 16 vCPUs (AMD EPYC).", "Our DFT code, r²SCAN single point with band energies (4 atoms, 5×5×5 k-mesh, bands at 4 k-points): 5 s on 4 vCPUs (AMD EPYC).", "Our DFT code, r²SCAN DFPT Γ-point phonons, permittivity and Born charges with their ground state (4 atoms, 5×5×5 k-mesh, further k-points of its own for the field's response): 35 s on 4 vCPUs (AMD EPYC).", "pydefect, finite-size charge corrections, 16 runs: 2 to 3 s each on 4 vCPUs (Intel Xeon), summing to 35 s.", "Its runs, timed or not, include those on the perfect crystal, and any on an element, but not those behind its hull of competing phases."]}}